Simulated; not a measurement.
{"formula": "NaScNb(PO4)3", "space_group": "R3c", "property": "electric field gradients and quadrupole couplings", "method": {"name": "r²SCAN", "program": "dft", "known_error": "In our tests on 74 crystals, 83 quadrupole couplings of various elements lay typically 10% from the measured ones, and within 25% four times in five, though small ones can be far off."}, "notes": ["The gradients are for atoms at rest. Vzz is the tensor's principal value of largest size. A coupling is the size of eQVzz/h, for the isotope's tabulated quadrupole moment Q (Stone, IAEA, INDC(NDS)-0833, 2021). A site's number counts its element's sites in the structure's order.", "The remaining notes are on the crystal's structure and ground state.", "In a wide-gap oxide of Ti, V, Nb, Ta, Mo or W, the gap in r²SCAN is typically 0 to 15% below the measured edge of absorption, by our tests."], "values": {"sites": {"Na": {"Vzz_1e21_V_per_m2": -0.74, "asymmetry": 0.0, "Vzz_axis": "along c", "isotope": "23Na", "quadrupole_coupling_size_MHz": 1.86, "highest_NQR_line_MHz": 0.929}, "Sc": {"Vzz_1e21_V_per_m2": 0.58, "asymmetry": 0.0, "isotope": "45Sc", "quadrupole_coupling_size_MHz": 3.08, "highest_NQR_line_MHz": 0.66}, "Nb": {"Vzz_1e21_V_per_m2": -1.97, "asymmetry": 0.0, "isotope": "93Nb", "quadrupole_coupling_size_MHz": 15.3, "highest_NQR_line_MHz": 2.55}, "P": {"Vzz_1e21_V_per_m2": -3.79, "asymmetry": 0.67}, "O1": {"Vzz_1e21_V_per_m2": 8.5, "asymmetry": 0.11, "isotope": "17O", "quadrupole_coupling_size_MHz": 5.26, "highest_NQR_line_MHz": 1.57}, "O2": {"Vzz_1e21_V_per_m2": 9.41, "asymmetry": 0.25, "isotope": "17O", "quadrupole_coupling_size_MHz": 5.82, "highest_NQR_line_MHz": 1.73}, "O3": {"Vzz_1e21_V_per_m2": 8.92, "asymmetry": 0.18, "isotope": "17O", "quadrupole_coupling_size_MHz": 5.52, "highest_NQR_line_MHz": 1.65}, "O4": {"Vzz_1e21_V_per_m2": 9.68, "asymmetry": 0.09, "isotope": "17O", "quadrupole_coupling_size_MHz": 5.99, "highest_NQR_line_MHz": 1.8}}}, "structure": {"cell": {"a": 8.752, "c": 22.161}, "sites": [["Na", "6a", 0, 0, 0.0014], ["Sc", "6a", 0, 0, 0.1411], ["Nb", "6a", 0, 0, 0.3532], ["P", "18b", -0.0045, 0.2878, 0.2462], ["O", "18b", 0.0035, 0.1948, 0.1907], ["O", "18b", 0.034, 0.1903, 0.9114], ["O", "18b", 0.1522, 0.4716, 0.25], ["O", "18b", 0.1586, 0.4704, 0.9705]], "relaxed_in": "r²SCAN", "starting_structure": "a calculated one from the Materials Project"}, "ground_state": {"method": "r²SCAN", "program": "dft", "energy_above_hull_meV_per_atom": 7, "magnetic_order": "none"}, "run_times": {"this_property": ["r²SCAN single point with electric field gradients (36 atoms, 108 k-points): 14 s on 16 vCPUs (Intel Xeon)."]}}